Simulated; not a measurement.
{"material": "amorphous Hf₅₆Zr₁₉Ta₁₆Al₉ oxide", "family": "amorphous high-κ oxides", "design": {"base": "Hf", "second": "Ta", "second_percent": 16, "third": "Zr", "third_percent": 19, "fourth": "Al", "fourth_percent": 9, "nitrogen": 0}, "nominal_atomic_percent": {"Al": 2.97, "Hf": 18.45, "O": 67.05, "Ta": 5.27, "Zr": 6.26}, "method": "One cell of this glass, which learned potentials quenched from the melt and DFT then relaxed. One cell's values scatter about the glass's. Springs kept the hot anions from pairing. So fast a quench leaves more disorder than a real glass has, and the composition may really crystallise or unmix. VASP then calculated the cells in r²SCAN+rVV10 at one k-point, without spin. A cell counts as relaxed if no force is over 0.15 eV/Å. A learned potential proposes how the ions follow a strain or a field, and directions in which it slides are pinned. That can leave one cell's modulus a fifth too high. The moduli are Voigt's averages, an upper bound. Neighbours are counted within 1.32 times the cation's usual distance to its three nearest anions, and their means are over the cations. The mean bond length averages each kind of bond's median. The formation energy is from the elements' crystals and molecules, whose runs had their own cutoff and k-meshes, with no correction. The electrons' responses are plain r²SCAN's. The spectrum is of independent electrons on a finer mesh, with the empty bands raised by HSE06's shift. Tauc's line is fitted where α is 30,000 to 200,000 per cm, and no gap is given where it ends well below the cells' lowest transitions. The index is at 633 nm, from ε∞ in a finite field, with that spectrum's dispersion.", "check_against_measurements": {"summary": "Against measurements on dense films and bulk glasses of oxides and oxynitrides, this method's mean error, and its root-mean-square error in a change, were: density 1% low and 5% (45 cases); Young's modulus 18% low and 21% (29 cases); index 1% high and 3% (34 cases); dielectric constant κ 3% low and 37% (76 cases); Tauc gap 13% low and 23% (31 cases, and 1 with no value). Over amorphous materials of all sorts, they were 1% high and 2% for 50 bond lengths, and 1% high and 13% for 53 coordination numbers. No formation energy or thermal conductivity was compared.", "properties": {"density": {"bar": "met", "least_change_taken_as_resolved": "12%"}, "Young's modulus": {"bar": "missed, with an error in a change of 21% (23% among films), against a bar of 11% and 64% for predicting no change", "least_change_taken_as_resolved": "26%"}, "refractive index": {"bar": "missed, with an error in a change of 4.1% among films, against a bar of 3.5% and 19% for predicting no change", "least_change_taken_as_resolved": "7%"}, "dielectric constant κ": {"bar": "missed, with an error in a change of 37% (45% among films), against a bar of 15% and 90% for predicting no change", "least_change_taken_as_resolved": "57%"}, "Tauc gap": {"bar": "missed, with an error in a change of 23%, against a bar of 9% and 39% for predicting no change", "least_change_taken_as_resolved": "26%"}, "mean bond length": {"bar": "missed, with an error in a change of 2.7% among films, against a bar of 2% and 22% for predicting no change", "least_change_taken_as_resolved": "4%"}, "mean coordination number": {"bar": "missed, with an error in a change of 13% (15% among films), against a bar of 10% and 69% for predicting no change", "least_change_taken_as_resolved": "17%"}}}, "atoms_in_the_cell": {"Al": 3, "Hf": 18, "O": 65, "Ta": 5, "Zr": 6}, "density_g_per_cm3": 8.19, "youngs_modulus_gpa": 153.004, "mean_coordination": 6.312, "mean_bond_length_angstrom": 2.081, "formation_energy_ev_per_atom": -3.555, "static_dielectric_constant": 20.814, "refractive_index": 2.111, "tauc_gap_ev": 5.02, "bulk_modulus_gpa": 133.846, "shear_modulus_gpa": 58.422, "electronic_dielectric_constant": 4.315, "hse06_gap_between_levels_at_gamma_ev": 5.002, "failures": [], "structure_from_the_learned_potential": {"cubic_cell_side_angstrom": 10.564, "positions_angstrom": {"Al": [[4.677, 8.144, 9.335], [7.774, 1.789, 1.761], [4.339, 7.713, 1.722]], "Hf": [[5.106, 3.052, 6.515], [6.303, 5.767, 8.158], [8.962, 2.308, 7.68], [7.825, 8.388, 6.219], [1.67, 7.718, 0.307], [4.807, 6.096, 5.122], [0.806, 10.437, 8.511], [1.9, 3.818, 3.296], [8.011, 7.036, 10.531], [9.964, 10.502, 0.789], [5.544, 0.004, 5.023], [2.199, 6.976, 3.405], [2.867, 2.355, 0.002], [7.354, 8.966, 2.542], [4.397, 5.004, 0.463], [4.108, 0.239, 8.013], [2.837, 5.321, 7.939], [2.599, 0.08, 3.152]], "O": [[4.887, 2.134, 8.382], [9.537, 0.359, 9.326], [3.097, 5.16, 4.141], [0.775, 3.363, 5.072], [7.183, 3.236, 2.446], [1.151, 0.255, 4.767], [5.317, 10.128, 9.6], [4.933, 2.663, 0.419], [8.828, 5.211, 0.802], [9.135, 9.681, 5.285], [2.683, 2.109, 3.974], [8.358, 6.098, 8.704], [6.465, 1.851, 5.309], [8.628, 3.132, 9.456], [4.635, 0.407, 3.253], [9.999, 7.448, 10.088], [5.533, 6.467, 1.175], [3.126, 4.154, 9.551], [5.789, 4.336, 4.845], [8.875, 3.589, 6.14], [6.461, 7.753, 9.287], [4.403, 6.319, 9.107], [7.396, 1.231, 8.065], [2.945, 3.704, 1.581], [6.223, 4.729, 9.98], [3.594, 8.355, 0.114], [0.975, 9.623, 10.434], [9.368, 6.792, 6.443], [8.262, 7.173, 2.132], [8.598, 8.776, 8.004], [2.216, 10.522, 6.98], [8.129, 9.179, 0.348], [5.576, 9.038, 1.622], [3.671, 9.467, 5.118], [2.937, 3.407, 6.846], [4.696, 5.031, 7.018], [0.622, 5.63, 3.869], [0.495, 7.139, 1.978], [7.01, 0.429, 2.559], [6.997, 1.194, 0.21], [2.634, 8.742, 2.397], [0.882, 5.514, 7.114], [9.287, 9.645, 2.573], [6.298, 9.751, 6.872], [4.18, 1.202, 6.141], [0.762, 8.549, 7.632], [0.186, 4.178, 1.922], [6.718, 8.912, 4.418], [0.031, 4.905, 9.391], [3.769, 8.786, 7.934], [8.722, 5.153, 3.972], [3.237, 6.856, 6.318], [2.587, 0.84, 9.166], [1.356, 8.074, 4.854], [0.882, 2.443, 10.336], [1.718, 6.742, 9.128], [9.373, 1.855, 1.134], [6.746, 3.77, 7.621], [0.708, 0.428, 2.342], [3.209, 0.76, 1.257], [4.36, 7.245, 3.547], [6.423, 6.825, 6.302], [0.22, 1.545, 7.287], [9.037, 1.767, 3.996], [2.93, 6.346, 1.421]], "Ta": [[2.427, 8.62, 6.296], [9.686, 5.83, 2.429], [9.985, 0.194, 4.011], [10.292, 6.74, 8.293], [10.078, 3.671, 0.076]], "Zr": [[7.538, 3.348, 4.346], [10.194, 5.037, 5.576], [5.232, 0.45, 1.231], [6.436, 2.759, 9.518], [7.425, 9.994, 9.046], [1.945, 1.914, 5.941]]}}, "structure_relaxed_by_dft": {"cubic_cell_side_angstrom": 10.547, "positions_angstrom": {"Al": [[4.672, 8.147, 9.42], [7.481, 1.771, 1.818], [4.536, 7.51, 1.788]], "Hf": [[5.056, 3.081, 6.464], [6.303, 5.798, 8.061], [9.014, 2.148, 7.682], [7.893, 8.365, 6.162], [1.603, 7.841, 0.355], [4.728, 6.146, 5.13], [0.964, 10.492, 8.473], [1.932, 3.827, 3.261], [7.377, 6.387, 0.27], [10.038, 0.223, 0.715], [5.637, 10.493, 4.842], [2.109, 7.056, 3.355], [2.843, 2.307, 10.37], [7.673, 8.992, 2.522], [4.204, 4.939, 0.355], [4.337, 0.069, 7.702], [2.751, 5.388, 7.916], [2.488, 0.231, 2.931]], "O": [[4.952, 2.018, 8.241], [9.594, 0.421, 9.168], [3.11, 5.216, 4.071], [0.801, 3.332, 4.987], [6.944, 3.223, 2.536], [1.235, 0.286, 4.661], [5.414, 9.971, 9.492], [4.794, 2.991, 0.148], [8.685, 4.923, 0.945], [9.12, 9.844, 5.278], [2.805, 2.142, 3.864], [8.344, 6.083, 8.816], [6.466, 1.849, 5.3], [8.668, 3.167, 9.332], [4.477, 10.383, 3.157], [10.124, 7.651, 10.114], [5.606, 6.146, 1.319], [2.901, 4.13, 9.433], [5.746, 4.409, 4.878], [8.901, 3.518, 6.196], [6.436, 7.63, 9.42], [4.358, 6.303, 9.172], [7.38, 1.179, 8.182], [2.817, 3.72, 1.454], [6.332, 4.813, 9.953], [3.822, 8.531, 0.396], [1.083, 9.771, 10.416], [9.285, 6.802, 6.384], [8.291, 7.09, 2.051], [8.593, 8.679, 8.001], [2.284, 10.518, 6.88], [8.239, 9.653, 0.49], [5.957, 8.636, 1.576], [4.009, 9.306, 5.567], [2.94, 3.455, 6.765], [4.661, 5.081, 7.025], [0.608, 5.659, 3.907], [0.504, 6.959, 1.892], [6.874, 0.355, 2.698], [6.594, 1.248, 0.341], [2.136, 8.859, 2.345], [0.773, 5.497, 7.226], [9.584, 9.694, 2.566], [6.27, 9.804, 6.783], [4.183, 1.241, 5.931], [0.784, 8.602, 7.641], [0.18, 4.087, 1.967], [6.868, 8.81, 4.353], [0.036, 4.995, 9.616], [3.637, 8.723, 8.115], [8.703, 5.129, 4.013], [3.145, 6.782, 6.329], [2.785, 0.823, 9.014], [1.414, 8.138, 4.871], [0.772, 2.187, 10.333], [1.768, 6.791, 9.18], [9.042, 1.96, 1.066], [6.687, 3.81, 7.589], [0.663, 0.925, 2.286], [3.331, 0.824, 1.148], [4.249, 7.389, 3.554], [6.379, 6.898, 6.31], [0.349, 1.57, 7.222], [8.961, 1.868, 3.917], [3.006, 6.435, 1.402]], "Ta": [[2.431, 8.588, 6.374], [9.685, 5.712, 2.458], [10.015, 0.359, 4.002], [10.177, 6.807, 8.465], [10.045, 3.601, 0.113]], "Zr": [[7.48, 3.373, 4.381], [10.174, 4.998, 5.641], [5.157, 10.479, 1.106], [6.414, 2.756, 9.436], [7.554, 9.908, 9.127], [2.042, 1.914, 5.876]]}}, "run_times": ["melt and quench on the learned potential PET-MAD-S 1.6 (with VASP's single points, to correct its pressure), 6 runs (97 to 101 atoms): 5,547 to 7,593 s each on 4 vCPUs (AMD EPYC).", "r²SCAN+rVV10 relaxation in VASP, 6 runs (97 to 101 atoms): 370 to 2,360 s each on 16 vCPUs (AMD EPYC).", "r²SCAN response to a field in VASP, 4 runs (97 atoms): 1,478 to 2,136 s each on 16 vCPUs (AMD EPYC).", "r²SCAN+rVV10 force constants in VASP, 4 runs (97 atoms): 531 to 722 s each on 16 vCPUs (AMD EPYC, Intel Xeon).", "r²SCAN+rVV10 elastic constants in VASP, 6 runs (97 to 101 atoms): 627 to 1,049 s each on 16 vCPUs (AMD EPYC).", "HSE06 levels in VASP, 4 runs (97 atoms): 198 to 261 s each on 16 vCPUs (AMD EPYC, Intel Xeon).", "r²SCAN optical spectrum in VASP, 4 runs (97 atoms): 530 to 1,289 s each on 16 vCPUs (AMD EPYC)."]}